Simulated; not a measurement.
{"formula": "AgZnInSe3", "space_group": "Cm", "property": "point defect", "of": {"defect": "Zn on In's site"}, "method": {"name": "DD-RSH-CAM supercell at one k-point, with the atoms held where r²SCAN+rVV10 left them after a search in PBEsol, and corrected for its size", "program": "VASP 6.6.1, with our DFT code for the band gap and the permittivities, and pydefect 0.10.1 for the correction", "known_error": "This sort of defect wasn't checked systematically, but donors' levels deeper than 0.1 eV were 0.4 eV from measured ones on average, and anion vacancies' 0.2 eV."}, "notes": ["Those differ slightly, which adds to the error of any difference between the runs, and can by itself fail a check.", "Charges from +1 to −1 were calculated, in a supercell of 48 atoms whose images lie 10.2 Å apart. There, at one mean-value k-point, away from Γ, VASP relaxed eight defect structures with PBEsol, and then, with r²SCAN+rVV10, the best at each charge that the defect held. A relaxation stops, often at its first step in the second functional, once it is predicted to gain under 4 meV more in the first or 8 meV in the second, and that gain is counted. One that runs out of steps may have up to 50 meV left. The size correction (after Kumagai and Oba) uses a static permittivity of 9.7 to 10.5 by axis, from our DFT code's perturbation theory with r²SCAN. That functional gives this crystal a direct gap of only 0.42 eV, so the permittivity is a rough one, from a coarse k-mesh that avoids the points of high symmetry.", "The remaining notes are on the crystal's structure and ground state.", "r²SCAN+rVV10 puts Cu's and Ag's filled d levels too high, so such a compound's gap is typically 0.6 to 1.1 eV too narrow, and can close."], "caution": "Some of these results are doubtful; see the notes after them.", "values": {"stable_charges": null, "transition_levels": null}, "structure": {"cell": {"a": 13.861, "b": 4.132, "c": 5.985, "beta": 115.6}, "sites": [["Ag", "2a", 0, 0, 0], ["Zn", "2a", 0.3405, 0, 0.3465], ["In", "2a", 0.6696, 0, 0.6629], ["Se", "2a", 0.1792, 0, 0.9424], ["Se", "2a", 0.496, 0, 0.2661], ["Se", "2a", 0.8344, 0, 0.5642]], "relaxed_in": "r²SCAN+rVV10", "starting_structure": "a calculated one, made by putting other elements into a structure from the Materials Project or the Crystallography Open Database and relaxing it with the learned potential PET-OMat"}, "ground_state": {"method": "r²SCAN+rVV10", "program": "our DFT code", "energy_above_hull_meV_per_atom": 18, "magnetic_order": "none"}, "notes_on_the_results": {"notes": ["VASP then ran DD-RSH-CAM on three of the defect's structures and on the perfect cell, with the atoms held. Those are the states that were stable in r²SCAN or might become so, and the hybrid hasn't tested any other charge. The valence-band top is the perfect cell's highest level, moved by r²SCAN's step from its k-point to the true top, and the gap of 1.3 eV is DD-RSH-CAM's by our DFT code. DD-RSH-CAM's share of exact exchange falls from 100% at short range to 13% at long range, which is the inverse of the crystal's electronic permittivity, and is half way between at 0.4 Å.", "Its levels in DD-RSH-CAM aren't settled, since not every run finished soundly.", "Counting from the valence-band top, the study from r²SCAN+rVV10's energies, in HSE06's gap of 1.0 eV, has (0/−1) not settled.", "These further numbers aren't settled. By DD-RSH-CAM's own states, at 0 and −1, (0/−1) lies 0.16 eV above the valence-band top."]}, "run_times": {"this_property": ["Our DFT code, r²SCAN DFPT permittivity and Born charges with their ground state (6 atoms, 243 k-points, further k-points of its own for the field's response): 76 s on 16 vCPUs (AMD EPYC).", "Our DFT code, RPA@r²SCAN dielectric matrix at one q-point with its ground state (6 atoms, 6 k-points, 645 empty bands, 150 eV screening cutoff): 22 s on 16 vCPUs (AMD EPYC).", "Our DFT code, DD-RSH-CAM single point (6 atoms, 135 k-points): 1.9 min on 16 vCPUs (AMD EPYC).", "Our DFT code, DD-RSH-CAM's screened stand-in single point with band energies (6 atoms, 135 k-points, bands at 1 k-point): 2.4 min on 16 vCPUs (AMD EPYC).", "Our DFT code, r²SCAN single point, 2 runs (6 atoms): 14 s (64 k-points) and 22 s (243 k-points) on 4 vCPUs (AMD EPYC).", "Our DFT code, r²SCAN single point with band energies (6 atoms, 144 k-points, bands at 283 k-points): 15 s on 16 vCPUs (AMD EPYC).", "Our DFT code, r²SCAN single point with band energies, 2 runs (6 atoms): 9 s (135 k-points, bands at 4 k-points) and 14 s (144 k-points, bands at 10 k-points) on 4 vCPUs (AMD EPYC).", "Our DFT code, HSE06 single point with band energies (6 atoms, 135 k-points, bands at 1 k-point): 85 s on 16 vCPUs (AMD EPYC).", "Our DFT code, HSE06 single point (6 atoms, 135 k-points): 72 s on 16 vCPUs (AMD EPYC).", "Our DFT code, r²SCAN DFPT permittivity and Born charges with their ground state (6 atoms, 48 k-points): 2.8 min on 4 vCPUs (AMD EPYC).", "Our DFT code, r²SCAN DFPT Γ-point phonons with their ground state (6 atoms, 48 k-points): 4.2 min on 16 vCPUs (AMD EPYC).", "pydefect, finite-size charge corrections, 15 runs: 2 to 4 s each on 4 vCPUs, summing to 41 s.", "Its runs, timed or not, include those on the perfect crystal, and the semilocal search for the defect's structures."]}}